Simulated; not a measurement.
{"formula": "Ca2MnRhO6", "space_group": "P2_1/m", "property": "Bader charges", "method": {"name": "r²SCAN+U (U = 1.7 eV on Mn), with Bader's analysis of the density", "program": "our DFT code", "known_error": "In our tests on over 100 crystals, our DFT code's and VASP's mean charges of an element differed by 0.01 e in the median, and by about 0.3 e at most, in perchlorates, where our DFT code's match a calculation with all the electrons."}, "notes": ["Sites are numbered by element in the order of the structure's list, and are given only where an element's atoms differ by 0.05 e or more.", "A Bader charge is not an oxidation state: in a salt it's usually smaller, and in an alloy it also counts how the atoms share the space.", "Our own script averages the atoms' charges, and gives any maximum of the density on a bond between two like atoms of a non-metal or metalloid to those atoms.", "Electrons between the atoms, as in an electride, count as an atom's unless the density has a maximum there.", "The remaining notes are on the crystal's structure and ground state.", "r²SCAN+U can choose the wrong magnetic order, or give one to a crystal that really has none."], "caution": "The crystal's structure or ground state is in some doubt; see the notes after the results.", "structure": {"cell": {"a": 5.289, "b": 7.548, "c": 5.442, "beta": 90.07}, "sites": [["Ca", "2e", 0.0191, 0.25, 0.5565], ["Ca", "2e", 0.4909, 0.25, 0.0518], ["Mn", "2a", 0, 0, 0], ["Rh", "2d", 0.5, 0, 0.5], ["O", "2e", 0.597, 0.25, 0.4726], ["O", "2e", 0.918, 0.25, 0.9768], ["O", "4f", 0.1964, 0.0462, 0.29], ["O", "4f", 0.2951, 0.0449, 0.8026]], "relaxed_in": "r²SCAN+U (U = 1.7 eV on Mn)", "starting_structure": "a calculated one from the Open Quantum Materials Database"}, "values": {"mean_charges_e": {"Ca": 1.6, "Mn": 1.98, "Rh": 1.63, "O": -1.13}, "charges_of_unlike_sites_e": {"O1": -1.05, "O2": -1.21, "O3": -1.14, "O4": -1.14}, "mean_basin_volumes_Å3": {"Ca": 10.9, "Mn": 6.8, "Rh": 10.6, "O": 11.6}}, "ground_state": {"method": "r²SCAN+U", "program": "our DFT code", "energy_above_hull_meV_per_atom": 36, "magnetic_order": "ferrimagnetic"}, "notes_on_the_results": {"notes": ["The remaining notes are on the crystal's structure and ground state.", "The crystal comes out as a metal with its U, which suits insulators: a U favours moments, and an order of charges or orbitals that would open a gap can be missed.", "The ground state leaves out spin–orbit coupling, which is strong on Rh, and can change or remove the moments, and with them the order and any gap."]}, "run_times": {"this_property": ["Our DFT code, r²SCAN+U single point with Bader charges (20 atoms, 400 k-points, spin-polarised): 73 s on 16 vCPUs (AMD EPYC)."]}}